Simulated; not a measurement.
{"formula": "Ni3Ge2", "space_group": "Pmma", "property": "pair of antisites", "of": {"defect": "Ge and Ni on each other's sites", "charge": 0}, "method": {"name": "r²SCAN supercell, relaxed in a fixed cell", "program": "dft", "known_error": "It wasn't checked against measurement; in our tests larger cells changed it by up to 0.52 eV, and may change it by more where the two atoms aren't neighbours or leave their sites."}, "notes": ["Two nearby atoms of unlike elements, from among Ge and Ni, were exchanged in a supercell of 80 atoms that repeats every 10.1 Å, and all atoms were relaxed in the fixed cell.", "An element's sites are numbered in the order in which the structure lists them."], "caution": "The crystal's structure or ground state is in some doubt; see the notes after the results.", "values": {"energy_to_exchange_two_nearby_atoms_eV": 1.61}, "structure": {"cell": {"a": 4.941, "b": 3.787, "c": 6.688}, "sites": [["Ni", "2a", 0, 0, 0], ["Ni", "2d", 0, 0.5, 0.5], ["Ni", "2e", 0.25, 0, 0.3291], ["Ge", "2e", 0.25, 0, 0.6796], ["Ge", "2f", 0.25, 0.5, 0.129]], "relaxed_in": "r²SCAN", "starting_structure": "a calculated one from the Open Quantum Materials Database"}, "ground_state": {"method": "r²SCAN", "program": "dft", "energy_above_hull_meV_per_atom": 10, "magnetic_order": "none"}, "notes_on_the_results": {"notes": ["The cheapest pair that stays exchanged is Ge2–Ni2 (2.77 Å), whose exchange takes 1.61 eV.", "The mean distance to the atoms that were nearest to each site goes from 2.39 to 2.49 Å with Ni on Ge2's site (6 Ni) and from 2.53 to 2.62 Å with Ge on Ni2's site (6 Ni and 4 Ge, which end at 2.40 to 2.97 Å). Those atoms are each site's nearest before the swap, and needn't be so afterwards. The only distance that shortens by 0.4 Å or more, to under 3.6 Å, is Ge–Ni, from 3.01 to 2.49 Å.", "A learned potential (PET-OMat) gave DFT its first guesses, and found no other low minimum by pushing the atoms around this pair, leaving aside any in which it goes back. Also relaxed: Ge1–Ni2 (2.56 Å), 0.15 eV higher; Ge2–Ni3 (4.37 Å), 1.61 eV higher; Ge2–Ni1 (4.25 Å), 1.77 eV higher; Ge2–Ni3 (4.78 Å), 1.88 eV higher. Part of that comparison is only on the relaxation's coarser k-points. Ge2–Ni3 (2.32 Å) and Ge2–Ni1 (2.42 Å) don't count, since on relaxing one of the two atoms goes back to its own site. But the exchange of Ge2–Ni3 (2.32 Å) then leaves another defect, with an atom of Ni 2.5 Å from the nearest Ni site. That takes only about 0.1 eV, on the relaxation's k-points and with no further check, so the crystal may disorder more easily than its swap suggests. Further pairs were relaxed only with that potential, which puts Ge1–Ni3 (2.34 Å), Ge1–Ni3 (2.47 Å) and Ge1–Ni1 (2.47 Å) higher, though it can misrank them.", "The remaining notes are on the crystal's structure and ground state.", "The crystal lies 10 meV per atom above another structure of this formula, one built by analogy with a form of Ni₃Sn₂, in space group Pnma."]}, "run_times": {"this_property": ["The learned potential PET-OMat, relaxations of a supercell with an antisite pair, 2 runs (80 atoms): 59 s (3 defect positions) and 82 s (7 defect positions) on 16 vCPUs.", "r²SCAN relaxation in a fixed cell, 9 runs (80 atoms, 16 k-points): from 91 s (4 steps) to 6.3 min (14 steps) on 16 vCPUs (Intel Xeon), summing to 28 min.", "r²SCAN single point, 18 runs: from 21 s (10 atoms, 1,152 k-points) to 15 min (80 atoms, 16 k-points, spin-polarised) on 16 vCPUs (Intel Xeon), summing to 1.9 h.", "r²SCAN single point (10 atoms, 128 k-points): 15 s on 4 vCPUs (Intel Xeon).", "Together these used 39 vCPU-hours.", "Its runs, timed or not, include those on the perfect crystal."]}}